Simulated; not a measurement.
{"formula": "C18H12N2O2", "space_group": "P-1", "property": "effective masses", "method": {"name": "r²SCAN+rVV10 without spin–orbit coupling or phonons, as the bare bands' conductivity masses, averaged over each edge's carriers at 300 K", "program": "The DFT code and BoltzTraP2 26.3.1"}, "notes": ["A carrier's mass is the harmonic mean over directions.", "The distance to the next band is the least at one k-point, among the states within 0.1 eV of the edge.", "A density-of-states mass gives the effective density of states at 300 K, and can lie under the conductivity mass where a band isn't parabolic.", "Values are capped at 50 mₑ. A heavier mass is only rough, and the interpolation's noise can make it far too light.", "Coordinates of k are in the reciprocal axes of the conventional cell."], "caution": "The crystal's structure or ground state is in some doubt; see the notes after the results.", "structure": {"cell": {"a": 3.71, "b": 6.35, "c": 13.458, "alpha": 87.02, "beta": 86.87, "gamma": 87.42}, "sites": [["C", "2i", 0.0104, 0.1613, 0.3902], ["C", "2i", 0.0371, 0.4077, 0.2409], ["C", "2i", 0.0815, 0.9833, 0.4517], ["C", "2i", 0.1121, 0.2079, 0.2866], ["C", "2i", 0.1388, 0.4478, 0.1414], ["C", "2i", 0.2606, 0.7773, 0.455], ["C", "2i", 0.2907, 0.0504, 0.2304], ["C", "2i", 0.3142, 0.2909, 0.0861], ["C", "2i", 0.3895, 0.0925, 0.131], ["H", "2i", 0.0813, 0.6031, 0.1069], ["H", "2i", 0.0984, 0.468, 0.7173], ["H", "2i", 0.3093, 0.5565, 0.5775], ["H", "2i", 0.3535, 0.8969, 0.2661], ["H", "2i", 0.3958, 0.3245, 0.0085], ["H", "2i", 0.4674, 0.0287, 0.9114], ["O", "2i", 0.4426, 0.6776, 0.3919], ["N", "2i", 0.1884, 0.6974, 0.5526]], "relaxed_in": "r²SCAN+rVV10", "starting_structure": "a measured one from the Crystallography Open Database"}, "values": {"electron_mass_mₑ": 8.4, "electron_masses_by_direction_mₑ": {"at 2° from [1−10]": 4.1, "at 28° from [110]": 9.6, "normal to the ab plane": "over 50"}, "electron_density_of_states_mass_mₑ": 5.9, "effective_density_of_conduction_states_at_300_K_per_cm3": 3.6e+20, "conduction_bottom_at": "zone-boundary point k = (0.5, 0, 0)", "distance_to_the_next_conduction_band_eV": 1.3, "hole_mass_mₑ": 3.5, "hole_masses_by_direction_mₑ": {"at 6° from [1−10]": 1.8, "at 22° from a": 3.4, "normal to the ab plane": "over 50"}, "hole_density_of_states_mass_mₑ": 3.5, "effective_density_of_valence_states_at_300_K_per_cm3": 1.6e+20, "valence_top_at": "zone-boundary point k = (0.5, 0, 0.5)", "distance_to_the_next_valence_band_eV": 1.5}, "ground_state": {"method": "r²SCAN+rVV10", "program": "dft", "energy_above_hull_meV_per_atom": 193, "magnetic_order": "none"}, "notes_on_the_results": {"notes": ["The conduction band comes within 0.02 eV of its bottom at the zone-boundary point k = (0.5, 0, 0.5) too.", "Electrons, whose edge lies at the zone-boundary point k = (0.5, 0, 0): 4.10 mₑ at 2° from [1−10], 9.57 at 28° from [110] and 100 normal to the ab plane, with a harmonic mean of 8.38. Their band comes within 0.02 eV of that edge at the zone-boundary point k = (0.5, 0, 0.5), where the gap counts as direct. Their density-of-states mass, with all bands and valleys, is 5.92 mₑ. At the edge's own wavevector, the next band lies 1.55 eV higher. Among the states within 0.1 eV of the edge, that vertical distance falls to about 1.30 eV.", "Holes, whose edge lies at the zone-boundary point k = (0.5, 0, 0.5): 1.80 mₑ at 6° from [1−10], 3.40 at 22° from a and 170 normal to the ab plane, with a harmonic mean of 3.51. Their density-of-states mass, with all bands and valleys, is 3.47 mₑ. At the edge's own wavevector, the next band lies 1.63 eV lower. Among the states within 0.1 eV of the edge, that vertical distance falls to about 1.50 eV.", "The remaining notes are on the crystal's structure and ground state.", "Its volume ends 6% smaller than in the measured structure from which it began. The calculation leaves out thermal and zero-point expansion.", "In our tests on crystals of molecules, so narrow a gap in r²SCAN+rVV10 was typically 25 to 40% narrower than HSE06's, which may itself be too narrow."], "on_the_method": {"known_error": "We have no test on crystals of molecules or on bands as narrow as its electrons' and holes', whose masses depend strongly on the functional, and whose real carriers often hop as small polarons."}}, "run_times": {"this_property": ["r²SCAN+rVV10 single point with band energies, 5 runs (34 atoms, 30 k-points): from 4 s (bands at 7 k-points) to 24 s (bands at 320 k-points) on 16 vCPUs, summing to 70 s.", "BoltzTraP2, band interpolation and Boltzmann transport (34 atoms, 2 bands, 312 irreducible k-points): 6 s on 4 vCPUs (AMD EPYC).", "Together these used 19 vCPU-minutes."]}}